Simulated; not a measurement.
{"formula": "Tl", "space_group": "P6_3/mmc", "property": "sound speeds, the Debye temperature, and rough estimates of the thermal conductivity", "method": {"name": "Christoffel's equation for sound, starting from the crystal as relaxed in revTPSS", "program": "VASP 6.6.1", "run_in": "revTPSS", "by_quantity": ["Debye temperature, longitudinal speed of sound, transverse speed of sound: revTPSS, from the elastic constants"], "in_general": "The elastic constants, from strained cells in the ground state's own method, give the speeds and the Debye temperature. Cahill's model gives the conductivity of a glass, and Slack's formula a rough one for the crystal, with no scattering calculated and the anharmonicity guessed from Poisson's ratio. In our test on 51 measured crystals, with r²SCAN's elastic constants, Slack's was typically off by a factor of 2.6, either way. The ground state's own program gives the stresses. Our own scripts fit the elastic constants to them, and apply the published formulas."}, "values": {"longitudinal_sound_speed_of_a_polycrystal_in_km/s": 2.0, "shear_sound_speed_of_a_polycrystal_in_km/s": 0.82, "Debye_mean_of_the_sound_speeds_in_km/s": 0.91, "highest_sound_speed_in_any_direction_in_km/s": 2.29, "lowest_sound_speed_in_any_direction_in_km/s": 0.64, "acoustic_impedance_of_a_polycrystal_in_MRayl": 23.7, "Debye_temperature_from_the_elastic_constants_in_K": 89, "least_lattice_thermal_conductivity_at_300_K_by_Cahill's_model_in_W/(m_K)": 0.21, "lattice_thermal_conductivity_at_300_K_by_Slack's_formula_in_W/(m_K)": null}, "structure": {"cell": {"a": 3.463, "c": 5.514}, "sites": [["Tl", "2c", "1/3", "2/3", 0.25]], "relaxed_in": "revTPSS", "starting_structure": "a measured one from the Crystallography Open Database"}, "notes_on_the_results": {"notes": ["Sound, from the elastic constants by VASP's revTPSS: in a polycrystal 2.00 km/s lengthwise and 0.82 in shear, from a bulk modulus of 36.8 GPa, a shear modulus of 8.1 GPa and a density of 11.85 g/cm³. Its acoustic impedance is 23.7 MRayl.", "The three waves' speeds in km/s are 1.94, 0.89 and 0.64 along a; 2.29, 0.89 and 0.89 along c. Over all directions they range from 0.64 to 2.29.", "Debye temperature: 89 K, from a mean speed of 0.91 km/s, which is over the single crystal's directions and weights the slowest waves most.", "Cahill's model gives 0.21 W/(m K) at 300 K for the conductivity that its lattice would have as a glass, which is roughly the least that it could have.", "In revTPSS it is a metal, whose electrons carry and scatter heat, so Slack's estimate is left out."]}, "run_times": {"this_calculation": ["The learned potential PET-OMat, finite-difference Hessian to precondition DFT's relaxation, 4 runs (2 atoms): 1 to 11 s each on 4 vCPUs (AMD EPYC), summing to 24 s.", "VASP, revTPSS relaxation in a fixed cell for the elastic constants, 2 runs (2 atoms, 8,640 k-points, 1 step): 89 to 90 s each on 16 vCPUs (AMD EPYC).", "VASP, revTPSS relaxation in a fixed cell for the elastic constants, 2 runs (2 atoms, 8,640 k-points): 11 min (4 steps) and 12 min (3 steps) on 32 vCPUs.", "Together these used 13 vCPU-hours."]}}